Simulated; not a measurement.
{"formula": "GeSe2", "space_group": "P2_1/c", "property": "point defect", "of": {"defect": "Dy on Ge's site", "site": ["Ge", "4e", 0.1708, 0.1492, 0.2772]}, "method": {"name": "r²SCAN+rVV10 supercell at one k-point, searched from several starting structures in PBEsol, corrected for its size, and set against HSE06's band edges, with the energies of the states that are stable or nearly so from a larger supercell of 192 atoms, with the 4f electrons of Dy held in the core, as many as Dy³⁺ has", "program": "VASP 6.6.1, with our DFT code for the band edges and the permittivity, and pydefect 0.10.1 for the correction", "known_error": "This sort of defect wasn't checked systematically, but donors' levels deeper than 0.1 eV were 0.4 eV from measured ones on average, and anion vacancies' 0.6 eV; any level at which the 4f shell of Dy gains or loses an electron is missing, and so is any charge that needs one; formation energies were 0.5 eV off for Schottky and Frenkel pairs, nearly all in halides, and a like calculation of neutral oxygen vacancies was 0.8 eV off; those tests had no larger supercell."}, "notes": ["The 4f electrons of Dy are held in the core, so any band edge, level or trapping that they would bring is left out.", "The remaining notes are on the crystal's structure and ground state.", "A real form can lie above another if it is made at high pressure or temperature. DFT can also misrank two forms, as r²SCAN puts rutile above anatase, and hcp Co above bcc.", "The gap in r²SCAN+rVV10 is typically 20 to 30% too narrow, by our tests."], "caution": "The crystal's structure or ground state is in some doubt; see the notes after the results.", "structure": {"cell": {"a": 7.035, "b": 16.937, "c": 11.844, "beta": 90.84}, "sites": [["Ge", "4e", 0.1708, 0.1492, 0.2772], ["Ge", "4e", 0.1592, 0.5005, 0.2994], ["Ge", "4e", 0.342, 0.1537, 0.7216], ["Ge", "4e", 0.326, 0.6903, 0.2269], ["Se", "4e", 0.0824, 0.6605, 0.0948], ["Se", "4e", 0.1585, 0.2449, 0.1334], ["Se", "4e", 0.174, 0.0223, 0.1927], ["Se", "4e", 0.2296, 0.116, 0.9019], ["Se", "4e", 0.2774, 0.0358, 0.6195], ["Se", "4e", 0.326, 0.6775, 0.791], ["Se", "4e", 0.3278, 0.6071, 0.3863], ["Se", "4e", 0.4259, 0.1705, 0.4034]], "relaxed_in": "r²SCAN+rVV10", "starting_structure": "a calculated one from the Materials Project"}, "values": {"host_band_gap_eV": 2.44, "stable_charges": [1, -1], "transition_levels": [{"charges": "+1/-1", "above_valence_band_eV": 0.9, "below_conduction_band_eV": 1.54}], "formation_energy_with_fermi_level_at_valence_band_top_eV": {"+1": 1.23, "0": 2.34, "-1": 3.03}, "formation_energy_with_fermi_level_in_mid_gap_eV": 1.81, "growth_for_these_energies": {"favours_the_defect": "most", "chemical_potentials_from_elements_at_0_K_eV": {"Dy": -5.56, "Ge": -0.83}, "in_equilibrium_with": ["solid Ge₄Se₉ from the Materials Project", "solid Dy₈Se₁₅ (structure by analogy)"]}, "capture_of_a_carrier": {"charge_before": 0, "captures": "electron", "zero_phonon_line_eV": 1.74, "relaxation_energy_eV": 0.97, "mean_phonon_energy_meV": 14, "huang_rhys_factor": null, "classical_barrier_to_nonradiative_capture_eV": 0.15, "emission_peak_if_radiative_eV": 0.77, "emission_width_at_300_K_eV": 0.54}}, "ground_state": {"method": "r²SCAN+rVV10", "program": "our DFT code", "energy_above_hull_meV_per_atom": 9, "magnetic_order": "none"}, "notes_on_the_results": {"notes": ["Charges from +1 to −1 were calculated, in a supercell of 96 atoms whose images lie 13.7 Å apart. There, at one mean-value k-point, away from Γ, VASP relaxed 89 defect structures with PBEsol, and then, with r²SCAN+rVV10, the best at each charge that the defect held. A relaxation stops, often at its first step in the second functional, once it is predicted to gain under 4 meV more in the first or 8 meV in the second, and that gain is counted. One that runs out of steps may have up to 50 meV left. The size correction (after Kumagai and Oba) uses a static permittivity of 5.4 to 9.5 by axis. Each of three sites of Ge had its own search through the charges. The numbers here are for the site Ge1, on which the defect costs least in r²SCAN+rVV10, to within 0.05 eV, at a charge of +1. Of the four sites that Ge has, only three were calculated.", "Aligned by the mean electrostatic potential, HSE06's valence-band top lies 0.29 eV below r²SCAN+rVV10's, and its conduction-band bottom 0.29 eV above r²SCAN+rVV10's, whose gap is 1.86 eV with the supercell's settings. Unless it is said below, a deep level stays put while those edges move, so its depth changes by that edge's shift.", "With r²SCAN+rVV10, VASP also relaxed the states that are stable or nearly so in a larger supercell, of 192 atoms whose images lie 18.3 Å apart, and corrected them likewise. That changed their energies by +0.01 eV at +1, −0.01 eV at 0, +0.04 eV at 0 with the hole trapped, −0.01 eV at 0 with the hole trapped in another way and −0.09 eV at −1. The results include those changes, while the structures, the relaxation that follows a capture and any other state's energy are the first cell's. Counting from the valence-band top, the first cell alone gave (+1/−1) at 0.95 eV.", "The level (+1/−1) takes more than one electron at once (negative U), and there the charge 0 lies 0.21 eV higher.", "At a charge of −1, it has 5 Se at 2.68 to 3.26 Å, where Ge had 4 Se at 2.36 Å, and lies 0.7 Å off the site, and 2 Se atoms have moved 0.7 to 0.9 Å off their sites. At a charge of +1, it has 6 Se at 2.71 to 3.09 Å, where Ge had 4 Se at 2.36 Å, and lies 1.7 Å off the site, and one Se atom has moved 1.2 Å towards the defect's site.", "At a charge of 0 the defect can capture an electron from the conduction-band bottom, which frees 1.74 eV. The atoms then move, by 22.7 amu^½ Å in mass-weighted distance, and give 0.97 eV to phonons, so the emission peaks at 0.77 eV. Of that relaxation, 0.04 eV is the correction for the cell's size, mostly for the ions' polarisation beyond it. The motion and its forces are only those within the cell. By the forces that set off that motion, the phonons' mean energy is 14 meV, and so the Huang–Rhys factor is 67. That makes the band 0.28 eV wide at half its height in the cold, and 0.54 eV at 300 K. The two states' parabolas cross 0.15 eV up, which is the classical barrier to capture without light. Any error in HSE06's gap passes into these energies. This capture is at the level (0/−1), 0.69 eV above the valence-band top and 1.74 eV below the conduction-band bottom. That isn't among the levels above, since the state at a charge of 0 misses being stable by 0.21 eV where it comes nearest. In that state, with one unpaired electron and 82% of the atoms' spin on two Se, it has 6 Se at 2.69 to 3.14 Å, where Ge had 4 Se at 2.36 Å, and lies 1.6 Å off the site, and 2 Se atoms have moved 1.0 to 1.1 Å off their sites. Stiff modes rule the phonons' mean energy, and far softer ones the atoms' motion, so that Huang–Rhys factor can't be trusted. This isn't the light of a transition within Dy's own d or f shells, which wasn't calculated. In our tests in GaN, this method's emission peaks were 0.15 to 0.9 eV too low.", "The levels on the other sites are only for information, and are from r²SCAN+rVV10's energies in the first supercell, counted from HSE06's valence-band top. On Ge4 it costs 0.21 eV less in mid-gap, and has (+1/0) unsettled at 0.56 eV; (0/−1) at 0.84 eV. On Ge2 it costs 0.35 eV less in mid-gap, and has (+3/+1) at 0.13 eV; (+1/0) unsettled at 0.25 eV; (0/−1) at 0.66 eV.", "This Dy has no valence electron left to give once the defect's charge is −1, so at +1 the further holes are on the host's atoms, some of which may have formed a new bond. Only the nearest neighbours are listed, so longer bonds may be left out. An element's sites are numbered in the order in which the structure lists them. HSE06 often makes so wide a gap too narrow, by a few tenths of an eV or, in the widest, by over 2 eV, so levels may lie further from one edge or both than is given, and one just inside the true gap may be missed. The edges' error also passes into the formation energies of charged states, and of those with a shallow or localised carrier.", "The remaining notes are on the crystal's structure and ground state.", "The crystal lies 9 meV per atom above another structure of this formula, one from the Materials Project in space group I-42d, whose strongest bonds, judged by their lengths, form a three-dimensional network."]}, "run_times": {"this_property": ["Our DFT code, r²SCAN single point (48 atoms, 8 k-points): 43 s on 4 vCPUs (AMD EPYC 9R45).", "Our DFT code, r²SCAN single point (48 atoms, 36 k-points): 36 s on 16 vCPUs (AMD EPYC).", "Our DFT code, r²SCAN single point with band energies, 4 runs (48 atoms): from 37 s (8 k-points, bands at 10 k-points) to 62 s (8 k-points, bands at 27 k-points) on 16 vCPUs (Intel Xeon), summing to 3.1 min.", "Our DFT code, HSE06 single point with band energies (48 atoms, 4 k-points, bands at 2 k-points): 50 min on 32 vCPUs (AMD EPYC).", "Our DFT code, r²SCAN DFPT Γ-point phonons, permittivity and Born charges with their ground state (48 atoms, 12 k-points, 30-point k-mesh for the density and further k-points of its own for the field's response): 30 min on 16 vCPUs (Intel Xeon).", "pydefect, finite-size charge corrections, 123 runs: 2 to 8 s each on 4 vCPUs, summing to 5.9 min.", "Its runs, timed or not, include those on the perfect crystal, and any on an element, but not those behind its hull of competing phases."]}}